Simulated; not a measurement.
{"material": "amorphous Fe₇₀B₃₀", "nominal_atomic_percent": {"B": 30.0, "Fe": 70.0}, "how_its_cells_were_made": "The learned potential PET-OMat-S 1.0 cooled 4 melts of about 100 atoms (starting temperature 2400 to 2600 K) at 65 to 71 K/ps, with its pressure corrected to DFT's, to 45% of their starting temperature, and then to 300 K in a few ps. VASP, in r²SCAN at one k-point, with collinear spin from a ferromagnetic start, then relaxed each glass's atoms and volume at 0 K. So fast a quench leaves more disorder than a real glass has, and the composition may really crystallise or unmix.", "cell": "Number 3 of 4. One cell's values scatter about the glass's.", "atoms_in_the_cell": {"B": 30, "Fe": 70}, "structure": {"method": "A learned potential's quench, relaxed in r²SCAN by VASP.", "cubic_cell_side_angstrom": 9.954, "positions_angstrom": {"B": [[1.93, 9.17, 8.96], [6.49, 0.58, 1.2], [5.93, 9.39, 0.01], [1.44, 4.5, 4.28], [4.28, 6.02, 1.29], [1.2, 2.01, 7.96], [4.42, 0.75, 3.17], [3.0, 8.34, 4.36], [5.03, 0.26, 6.94], [5.35, 4.7, 3.86], [4.36, 7.34, 8.23], [8.1, 7.5, 8.12], [1.61, 0.92, 5.16], [8.94, 5.21, 6.29], [9.22, 1.83, 0.33], [6.71, 7.5, 4.03], [9.5, 6.37, 0.78], [6.33, 3.55, 4.85], [8.85, 9.11, 2.97], [8.02, 0.29, 5.41], [5.94, 5.63, 0.46], [3.75, 3.7, 6.87], [3.81, 2.99, 9.74], [5.6, 1.83, 2.0], [5.35, 7.02, 6.66], [1.14, 7.2, 1.11], [0.82, 2.48, 9.6], [2.5, 5.85, 1.1], [0.38, 9.88, 2.39], [6.9, 2.47, 8.56]], "Fe": [[5.89, 6.27, 2.51], [9.54, 3.43, 2.96], [3.96, 8.44, 6.29], [6.9, 3.3, 2.91], [0.15, 7.9, 9.06], [0.24, 0.44, 9.03], [6.27, 8.95, 5.6], [9.3, 8.65, 1.1], [3.75, 1.77, 7.73], [7.92, 2.25, 4.81], [8.43, 1.03, 2.12], [5.19, 3.69, 8.28], [1.98, 0.21, 7.18], [9.88, 5.98, 4.58], [6.61, 0.58, 3.67], [5.48, 4.87, 6.12], [5.13, 3.87, 1.25], [7.55, 5.22, 4.37], [7.05, 1.01, 7.14], [4.79, 6.66, 4.67], [2.31, 3.68, 8.44], [0.84, 5.51, 2.36], [9.73, 1.31, 6.46], [5.32, 2.29, 6.08], [7.83, 5.06, 1.57], [4.02, 9.39, 8.72], [4.87, 8.75, 3.54], [2.28, 6.46, 4.88], [5.31, 1.49, 9.69], [8.74, 9.18, 7.11], [4.28, 9.6, 1.32], [7.5, 3.79, 6.84], [2.35, 0.1, 3.26], [8.46, 6.98, 2.77], [1.23, 8.78, 5.42], [0.89, 1.68, 1.63], [4.68, 2.66, 3.74], [3.36, 4.9, 2.82], [9.62, 4.01, 0.47], [9.77, 3.53, 5.38], [6.88, 8.68, 2.02], [7.59, 7.09, 0.15], [1.97, 2.55, 3.69], [6.24, 8.61, 8.01], [3.91, 5.32, 9.4], [2.87, 7.49, 9.86], [2.12, 3.72, 0.94], [1.99, 2.66, 6.15], [8.54, 8.31, 4.78], [6.16, 6.09, 8.28], [7.35, 2.49, 0.7], [0.82, 8.03, 3.22], [8.99, 2.67, 8.37], [3.57, 5.8, 7.08], [2.51, 1.25, 9.63], [3.44, 4.26, 5.0], [1.25, 5.02, 6.65], [2.14, 7.64, 7.54], [3.74, 0.61, 5.18], [9.78, 0.67, 4.16], [1.79, 9.27, 1.03], [5.2, 7.54, 0.25], [7.43, 6.74, 6.28], [3.48, 1.97, 1.72], [7.88, 0.1, 9.53], [1.2, 5.62, 9.4], [3.1, 7.42, 2.44], [7.22, 4.35, 9.35], [9.9, 7.08, 6.77], [8.88, 5.59, 8.37]]}}, "density": {"method": "The volume that VASP's r²SCAN gave after the learned potential's quench.", "known_error": "Against 31 measured amorphous metals it was 3% high on average, and its root-mean-square error in a change was 9%.", "g_per_cm3": 7.13}}